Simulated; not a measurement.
{"material": "amorphous Be₀.₈Si₀.₂O₁.₂ on monolayer WS₂", "family": "amorphous insulators on monolayer channels", "design": {"channel": "WS2", "host": "Be", "guest": "Si", "share": 0.2, "nitrogen": 0}, "what": "one cell of amorphous Be₀.₈Si₀.₂O₁.₂", "formula": "Be52O78Si13", "method": "Quenched from the melt with the learned potential PET-MAD, which also gave the vibrations, and relaxed with its cell in r²SCAN (our DFT code). The gap with vibrations is from one snapshot, so its difference from the gap at rest is noisy. A gap is at Γ. It passes over one filled level for every 20 anions, and up to as many empty ones that are spread over fewer than ten atoms. The optical permittivity is from r²SCAN in VASP.", "check_against_measurements": {"summary": "This method failed its check, against 20 barriers for holes by photoemission on MoS₂ and WS₂ of one or more layers. A change of insulator was 1.31 eV off (root mean square), where 0.5 was allowed and predicting no change gives 1.28. The values were 1.0 eV off, and the worst, one each of TiO₂ and ZnO, 2.5 eV. Three changes of channel on silica were 0.95 eV off, against 0.57. Six conduction edges by internal photoemission were from 0.4 eV too low to 1.4 eV too high. These figures are from before hydrogen was tethered to the anions in the melt. The channel's gap, which the barrier for electrons subtracts, is unchecked, as are the density, the permittivity and the bonds.", "properties": {}}, "caveats": ["By our own rule, a cell is partly crystallised if its cations' strongest Bragg peak is over half a perfect crystal's. Glassy ones have 0.15 to 0.4 of it, and some lie between.", "The hybrid's gaps of these glasses can miss those of real films by about 2 eV either way. Silica's is 9.9 eV against a measured 8.9 (Afanas'ev and Stesmans, 2000)."], "quench_ps": 13.8, "partly_crystallised": false, "density_g_cm3": 2.323, "optical_permittivity_zz": 2.479, "gap_ev": {"r2scan": 5.415, "hse06": 6.571, "dielectric_dependent_pbe0": 8.86, "dielectric_dependent_pbe0_with_vibrations": 8.563}, "cations": {"Be": {"anions_around": 3.462, "median_bond_angstrom": 1.595}, "Si": {"anions_around": 4.0, "median_bond_angstrom": 1.632}}, "largest_force_left_ev_angstrom": 0.05, "structure_from_learned_potential": {"lattice_angstrom": [[11.433, 0.0, 0.0], [0.0, 11.433, 0.0], [0.0, 0.0, 11.433]], "sites_fractional": [["O", 0.724, 0.1656, 0.5966], ["O", 0.1544, 0.1943, 0.1174], ["O", 0.2804, 0.2843, 0.3077], ["Be", 0.3313, 0.9169, 0.0712], ["O", 0.0666, 0.8185, 0.2297], ["O", 0.1303, 0.4585, 0.9469], ["Be", 0.7397, 0.4702, 0.1513], ["O", 0.719, 0.9027, 0.7118], ["O", 0.4829, 0.3115, 0.4211], ["Be", 0.0196, 0.0969, 0.6741], ["O", 0.9316, 0.8783, 0.8152], ["O", 0.344, 0.677, 0.8316], ["O", 0.1673, 0.4877, 0.4005], ["Be", 0.7072, 0.9068, 0.0563], ["O", 0.8858, 0.0806, 0.9272], ["O", 0.934, 0.9354, 0.0723], ["Be", 0.3752, 0.2088, 0.4004], ["Be", 0.3903, 0.7439, 0.4946], ["Be", 0.6514, 0.3702, 0.975], ["O", 0.4611, 0.6843, 0.2308], ["O", 0.5474, 0.3122, 0.2221], ["Si", 0.5022, 0.2324, 0.1104], ["Be", 0.0378, 0.1961, 0.1934], ["Be", 0.848, 0.932, 0.7165], ["Be", 0.4096, 0.808, 0.2752], ["O", 0.6738, 0.7942, 0.1281], ["O", 0.4085, 0.7653, 0.6273], ["O", 0.7629, 0.378, 0.0583], ["Be", 0.3447, 0.604, 0.1909], ["Be", 0.7993, 0.4933, 0.6244], ["Be", 0.5872, 0.6182, 0.9077], ["O", 0.3285, 0.9092, 0.7874], ["Be", 0.6523, 0.6472, 0.7032], ["O", 0.5078, 0.6642, 0.0024], ["Be", 0.8719, 0.2977, 0.0625], ["Be", 0.7085, 0.8214, 0.2641], ["O", 0.6029, 0.4737, 0.8891], ["Si", 0.0536, 0.4513, 0.4774], ["O", 0.5609, 0.5114, 0.3662], ["Be", 0.1832, 0.2188, 0.3774], ["Be", 0.8634, 0.0728, 0.0796], ["O", 0.8839, 0.7486, 0.4826], ["O", 0.6606, 0.1378, 0.3727], ["Be", 0.8791, 0.9366, 0.9347], ["O", 0.315, 0.1814, 0.6963], ["O", 0.2577, 0.1736, 0.4787], ["Be", 0.56, 0.6828, 0.1252], ["Be", 0.0444, 0.3885, 0.8825], ["Be", 0.0444, 0.9373, 0.5688], ["O", 0.634, 0.7147, 0.8216], ["Si", 0.7578, 0.6822, 0.4777], ["O", 0.0228, 0.4244, 0.7552], ["O", 0.1296, 0.0448, 0.6225], ["O", 0.0788, 0.6187, 0.0919], ["Be", 0.6412, 0.0431, 0.1991], ["O", 0.5685, 0.954, 0.5204], ["Be", 0.2434, 0.2893, 0.1746], ["Be", 0.8396, 0.0796, 0.5436], ["O", 0.2372, 0.6646, 0.2527], ["O", 0.2874, 0.0293, 0.0186], ["O", 0.1226, 0.7201, 0.4352], ["Si", 0.526, 0.4363, 0.7693], ["O", 0.913, 0.191, 0.1366], ["Si", 0.9341, 0.8423, 0.1789], ["Si", 0.2539, 0.1625, 0.0161], ["Si", 0.2807, 0.8046, 0.8627], ["Si", 0.73, 0.2778, 0.682], ["Be", 0.6905, 0.8353, 0.8284], ["Be", 0.4753, 0.4041, 0.3014], ["O", 0.6288, 0.9373, 0.2944], ["O", 0.7756, 0.4867, 0.2754], ["O", 0.7811, 0.9674, 0.4741], ["Be", 0.983, 0.3289, 0.6659], ["Si", 0.0284, 0.7835, 0.7714], ["Be", 0.4195, 0.6647, 0.7169], ["Be", 0.4411, 0.5863, 0.3503], ["Be", 0.4238, 0.9671, 0.4582], ["O", 0.7349, 0.0292, 0.1098], ["Be", 0.9738, 0.2633, 0.4194], ["Be", 0.7503, 0.2173, 0.4607], ["O", 0.0511, 0.8075, 0.6335], ["O", 0.7714, 0.5731, 0.7257], ["O", 0.0623, 0.2164, 0.3252], ["Be", 0.5946, 0.2573, 0.3479], ["O", 0.4236, 0.0775, 0.3673], ["O", 0.9791, 0.2031, 0.7417], ["O", 0.0243, 0.5626, 0.5692], ["O", 0.3436, 0.9843, 0.5721], ["O", 0.6989, 0.7043, 0.3486], ["O", 0.4044, 0.8419, 0.4046], ["Be", 0.5824, 0.4057, 0.4532], ["O", 0.75, 0.8865, 0.9348], ["O", 0.7753, 0.5417, 0.4995], ["Be", 0.3651, 0.8875, 0.6643], ["O", 0.8382, 0.3634, 0.6387], ["Be", 0.3759, 0.6658, 0.9773], ["Be", 0.7601, 0.6815, 0.0843], ["O", 0.9413, 0.4066, 0.4001], ["Be", 0.671, 0.5751, 0.2884], ["Be", 0.6499, 0.8692, 0.6003], ["O", 0.9466, 0.3046, 0.9416], ["O", 0.358, 0.2432, 0.0944], ["O", 0.6671, 0.73, 0.5791], ["Be", 0.9486, 0.6355, 0.0483], ["O", 0.7622, 0.2398, 0.8158], ["O", 0.9773, 0.6499, 0.7813], ["O", 0.1846, 0.4181, 0.17], ["O", 0.3536, 0.6269, 0.4458], ["O", 0.8456, 0.8743, 0.2839], ["Be", 0.3224, 0.2659, 0.7972], ["Be", 0.806, 0.4384, 0.394], ["O", 0.0617, 0.3272, 0.5498], ["Be", 0.886, 0.8853, 0.4188], ["O", 0.8802, 0.1787, 0.4597], ["O", 0.569, 0.2677, 0.9956], ["O", 0.2372, 0.2311, 0.8982], ["O", 0.613, 0.3593, 0.6803], ["Be", 0.8481, 0.61, 0.8317], ["O", 0.666, 0.587, 0.1392], ["O", 0.5185, 0.5663, 0.7032], ["O", 0.1393, 0.7915, 0.855], ["Be", 0.4327, 0.0278, 0.2434], ["Be", 0.0226, 0.7067, 0.5271], ["O", 0.3061, 0.5746, 0.0572], ["O", 0.0186, 0.9234, 0.4362], ["O", 0.9217, 0.0113, 0.6349], ["Be", 0.0862, 0.8288, 0.3695], ["O", 0.8871, 0.7145, 0.1389], ["O", 0.407, 0.3731, 0.7942], ["O", 0.3147, 0.8016, 0.0009], ["Si", 0.894, 0.2019, 0.8579], ["Si", 0.6538, 0.0025, 0.4188], ["Si", 0.2632, 0.1, 0.6005], ["Si", 0.1777, 0.5123, 0.0628], ["Be", 0.2224, 0.6323, 0.3911], ["Be", 0.2476, 0.428, 0.3001], ["O", 0.3878, 0.9124, 0.1921], ["O", 0.5216, 0.0981, 0.1597], ["O", 0.8413, 0.6182, 0.9658], ["O", 0.3719, 0.4863, 0.2705], ["Be", 0.0228, 0.5446, 0.7057], ["O", 0.6992, 0.3398, 0.4265], ["Be", 0.1305, 0.7028, 0.1895]]}, "structure_after_r2scan": {"lattice_angstrom": [[11.298, -0.061, 0.004], [-0.061, 11.286, 0.165], [0.004, 0.165, 11.671]], "sites_fractional": [["O", 0.7224, 0.163, 0.6002], ["O", 0.1512, 0.1962, 0.1159], ["O", 0.2758, 0.2822, 0.304], ["Be", 0.3292, 0.9196, 0.0704], ["O", 0.0673, 0.8198, 0.2332], ["O", 0.1267, 0.464, 0.9523], ["Be", 0.7411, 0.4656, 0.1591], ["O", 0.7191, 0.9031, 0.7086], ["O", 0.4778, 0.3094, 0.417], ["Be", 0.0199, 0.0955, 0.6734], ["O", 0.9343, 0.8771, 0.8129], ["O", 0.3534, 0.68, 0.8352], ["O", 0.1662, 0.487, 0.4003], ["Be", 0.7061, 0.9043, 0.0499], ["O", 0.8908, 0.0757, 0.9295], ["O", 0.9322, 0.9295, 0.0713], ["Be", 0.3706, 0.2083, 0.3964], ["Be", 0.3869, 0.742, 0.495], ["Be", 0.6529, 0.3762, 0.9789], ["O", 0.4617, 0.6871, 0.2307], ["O", 0.5459, 0.3134, 0.2224], ["Si", 0.5005, 0.2361, 0.1122], ["Be", 0.0346, 0.1933, 0.1903], ["Be", 0.8495, 0.9308, 0.7152], ["Be", 0.3996, 0.8066, 0.2764], ["O", 0.6746, 0.7944, 0.1294], ["O", 0.4034, 0.7633, 0.6252], ["O", 0.7655, 0.3814, 0.0615], ["Be", 0.3449, 0.6063, 0.1918], ["Be", 0.8019, 0.4927, 0.6285], ["Be", 0.5883, 0.6204, 0.9075], ["O", 0.3454, 0.9142, 0.7841], ["Be", 0.6549, 0.6466, 0.7029], ["O", 0.5145, 0.6653, 0.0049], ["Be", 0.8719, 0.2965, 0.0584], ["Be", 0.7086, 0.821, 0.2636], ["O", 0.6041, 0.4758, 0.889], ["Si", 0.0566, 0.448, 0.4845], ["O", 0.5605, 0.511, 0.3643], ["Be", 0.1779, 0.2165, 0.3758], ["Be", 0.8629, 0.0682, 0.0749], ["O", 0.8871, 0.7479, 0.4802], ["O", 0.6562, 0.1385, 0.3794], ["Be", 0.8808, 0.9321, 0.9324], ["O", 0.3104, 0.1842, 0.6955], ["O", 0.2545, 0.1764, 0.4779], ["Be", 0.5617, 0.6832, 0.1275], ["Be", 0.048, 0.3885, 0.8848], ["Be", 0.0458, 0.9383, 0.5654], ["O", 0.631, 0.7148, 0.8165], ["Si", 0.7586, 0.6816, 0.4778], ["O", 0.0283, 0.4236, 0.7594], ["O", 0.13, 0.0432, 0.6225], ["O", 0.0814, 0.6273, 0.0919], ["Be", 0.6353, 0.0351, 0.1885], ["O", 0.5655, 0.9491, 0.5155], ["Be", 0.24, 0.2917, 0.1736], ["Be", 0.8363, 0.0758, 0.5422], ["O", 0.2391, 0.669, 0.2541], ["O", 0.2868, 0.0344, 0.0173], ["O", 0.127, 0.7219, 0.4367], ["Si", 0.5281, 0.4352, 0.7715], ["O", 0.9104, 0.1871, 0.1334], ["Si", 0.9339, 0.8395, 0.1813], ["Si", 0.2508, 0.1683, 0.0156], ["Si", 0.2909, 0.8099, 0.8603], ["Si", 0.7313, 0.2732, 0.6853], ["Be", 0.6886, 0.8364, 0.8247], ["Be", 0.4733, 0.4042, 0.3], ["O", 0.6281, 0.9375, 0.2919], ["O", 0.7784, 0.4821, 0.2806], ["O", 0.779, 0.9621, 0.4723], ["Be", 0.9904, 0.3282, 0.6718], ["Si", 0.0338, 0.7847, 0.7683], ["Be", 0.4231, 0.6654, 0.7185], ["Be", 0.4414, 0.587, 0.349], ["Be", 0.4177, 0.9672, 0.4551], ["O", 0.7302, 0.0273, 0.1015], ["Be", 0.9616, 0.2597, 0.4031], ["Be", 0.7427, 0.2161, 0.4679], ["O", 0.0518, 0.8077, 0.6315], ["O", 0.7766, 0.5735, 0.7275], ["O", 0.0565, 0.2129, 0.3205], ["Be", 0.5905, 0.2553, 0.3482], ["O", 0.416, 0.0775, 0.3626], ["O", 0.9834, 0.1985, 0.7452], ["O", 0.0258, 0.5618, 0.5713], ["O", 0.3451, 0.9886, 0.5707], ["O", 0.7003, 0.7028, 0.3498], ["O", 0.3955, 0.8421, 0.4033], ["Be", 0.5774, 0.4042, 0.4513], ["O", 0.7484, 0.8837, 0.9308], ["O", 0.7753, 0.5397, 0.5036], ["Be", 0.3703, 0.8895, 0.6612], ["O", 0.8416, 0.3613, 0.6435], ["Be", 0.3813, 0.6694, 0.9794], ["Be", 0.7598, 0.6807, 0.0879], ["O", 0.9424, 0.4024, 0.4088], ["Be", 0.6737, 0.5729, 0.2901], ["Be", 0.6533, 0.8699, 0.5964], ["O", 0.9456, 0.3027, 0.9395], ["O", 0.3552, 0.2499, 0.0929], ["O", 0.6698, 0.7296, 0.5778], ["Be", 0.9492, 0.64, 0.0491], ["O", 0.7632, 0.2298, 0.8158], ["O", 0.9841, 0.6487, 0.7826], ["O", 0.1795, 0.4212, 0.1713], ["O", 0.3562, 0.6236, 0.4449], ["O", 0.8465, 0.8751, 0.2832], ["Be", 0.3178, 0.2665, 0.7954], ["Be", 0.8053, 0.4375, 0.4014], ["O", 0.0731, 0.3298, 0.5632], ["Be", 0.8881, 0.8854, 0.4164], ["O", 0.8737, 0.177, 0.4574], ["O", 0.5704, 0.2713, 0.0001], ["O", 0.2316, 0.2363, 0.8976], ["O", 0.6147, 0.3563, 0.688], ["Be", 0.8524, 0.6104, 0.8337], ["O", 0.6668, 0.584, 0.1451], ["O", 0.5201, 0.5653, 0.7016], ["O", 0.1482, 0.7994, 0.8462], ["Be", 0.4247, 0.0282, 0.2428], ["Be", 0.0254, 0.7057, 0.527], ["O", 0.3078, 0.5786, 0.0603], ["O", 0.0219, 0.9269, 0.4344], ["O", 0.9212, 0.0107, 0.6308], ["Be", 0.0902, 0.8322, 0.37], ["O", 0.8867, 0.7092, 0.1444], ["O", 0.4063, 0.3721, 0.7965], ["O", 0.3207, 0.807, 0.9969], ["Si", 0.8968, 0.1979, 0.8579], ["Si", 0.6513, 0.9991, 0.4148], ["Si", 0.263, 0.1031, 0.5997], ["Si", 0.1762, 0.5175, 0.0641], ["Be", 0.2233, 0.6319, 0.3915], ["Be", 0.243, 0.4285, 0.2995], ["O", 0.3781, 0.913, 0.1924], ["O", 0.517, 0.0987, 0.16], ["O", 0.8435, 0.6251, 0.9655], ["O", 0.3697, 0.4868, 0.2704], ["Be", 0.0265, 0.5444, 0.7061], ["O", 0.6956, 0.3405, 0.4336], ["Be", 0.1317, 0.7067, 0.1912]]}, "run_times": ["r²SCAN and HSE06 on the channel in our DFT code, 2 runs (3 to 12 atoms): 22 to 28 s each on 16 vCPUs (AMD EPYC, Intel Xeon).", "melt, quench and vibrations of the glass with PET-MAD, 6 runs (143 atoms): 2,353 to 3,556 s each on 4 vCPUs (AMD EPYC).", "r²SCAN relaxation of the glass in our DFT code, 6 runs (143 atoms): 131 to 321 s each on 16 vCPUs (AMD EPYC, Intel Xeon).", "levels of the glass in our DFT code, once with HSE06 and twice with dielectric-dependent PBE0, 6 runs (143 atoms): 154 to 404 s each on 16 vCPUs (AMD EPYC, Intel Xeon).", "melt and quench of the film with PET-MAD, 16 runs (166 atoms): 2,643 to 6,066 s each on 4 vCPUs (AMD EPYC).", "relaxation of the sheet on the film with PET-MAD and D3, 16 runs (202 atoms): 219 to 972 s each on 4 vCPUs (AMD EPYC, Intel Xeon).", "r²SCAN+rVV10 relaxation of the stack in our DFT code, 16 runs (202 atoms): 45 to 207 s each on 16 vCPUs (AMD EPYC, Intel Xeon)."]}